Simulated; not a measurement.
{"step": "Ti(N(CH3)2)2Cl* + AlH(CH3)2Cl* → TiH(N(CH3)2)2Cl* + Al(CH3)2Cl*", "face": "Al₃Ti(110)", "about": "Part of a network of reactions for the thermal atomic layer deposition of Al3Ti on itself. The slab was cut from the crystal at rev-vdW-DF2's lattice (a = 3.833, c = 8.610 Å), and is 8.1 Å thick, with its lowest 57% of atoms held and Al outermost. In rev-vdW-DF2 it had the lowest surface energy of 23 endings of 9 low-index faces that aren't polar, each in its smallest cell, at chemical potentials midway between those of the film's equilibria with its two neighbouring solids. In rev-vdW-DF2's tests of this slab with Cl, CO and an adatom, a finer k-mesh than the energies' moved an energy of adsorption by up to 0.03 eV (1.9%), a wider cell (where the site was the same) by 0.007 eV (0.5%), and more held layers by 0.07 eV (4.5%), where the percentages are of those energies' mean size.", "method": "Plane-wave PAW DFT in our DFT code. rev-vdW-DF2 made the structures and vibrations, from starts that learned potentials proposed, and r²SCAN+rVV10, optB88-vdW and RPBE are single points on those structures. optB88-vdW is close kin to rev-vdW-DF2, so their agreement shows little, and RPBE has no dispersion, so it binds large fragments too weakly. A star marks what is adsorbed. Each fragment is alone in its cell on a clean face, where a film that grows is crowded and rough. Energies are electronic, with no zero-point energy unless they say so. The slab is Al88Ti24, with its lowest 64 atoms held, in a cell of 1.87 nm² by 25 Å, with a dipole correction. Its k-mesh is 2×2 shifted for structures and 2×2 shifted for energies, which are extrapolated from a Gaussian smearing of 0.2 eV. Each energy had a search for lower electronic states. rev-vdW-DF2's also tested for a magnet, and the other methods have spin only where it found one. Wavenumbers are with the slab held still, so by the reduced mass the stretch of a bond to one of its atoms is too low, by up to about half where that atom is much the lighter. Reactants and products are each at their lowest found, and apart, from runs that aren't among those timed here. For a metal complex that any cycle doses, a whole silane, H2, O2, O3 and N2O, that is only among the forms in which it lands from the gas. Atoms count as bonded within 1.22 times the sum of their covalent radii plus 0.1 Å, and hollows of different stacking aren't told apart.", "search": "The learned potential PET-MAD began 18 scans and 40 guesses with the bonds half made, and refined the lowest, which it also tried at 24 other places. Another learned potential climbed from 32 copies of the lowest tops. DFT tried 1 of the lowest paths, and a lower one may exist. Moves between sites and conformers are taken to be faster than the step. One calculator jumped between all these structures, which is the likely cause of any warning on its trajectory's energy.", "known_errors": ["Against 15 barriers of small molecules on Ru, Rh, Ir and NiAl, derived from measurements (three are those of functionals that match molecular beams, one of them RPBE), the mean absolute error was 0.41 eV (46% of the mean size) in rev-vdW-DF2, 0.50 (55%) in r²SCAN+rVV10, 0.35 (39%) in optB88-vdW and 0.16 (18%) in RPBE. On average rev-vdW-DF2 put the 7 from the gas 0.56 eV (77%) too low, the 5 splittings on the surface 0.29 eV (31%) too low and the 3 recombinations 0.28 eV (22%) too high. In rev-vdW-DF2, 29 differences between them of over 0.2 eV (0.87 on average) were 58% off, and 86% had the right sign. So rev-vdW-DF2 missed our pass mark (0.2 eV and 25%, with differences under 50% off and 85% right in sign). RPBE met it. Trends between faces are barely tested. No measured case had a halogen, a precursor or a large ligand, or was on Mo or a silicide.", "In all 26 whole reactions that were checked against tabulated enthalpies (of metal halides, carbonyls and RuO₄), all four methods put the way from the gaseous precursor to the film too far uphill, by a mean 1.6 to 1.9 eV a molecule (47% to 57% of the mean size). Their spread doesn't show this error, and how it's shared among the steps is unknown.", "A random 162 steps were searched again on PET-MAD alone, about three times as hard and from another seed. In rev-vdW-DF2 its top was over 0.1 eV lower (about 14% of a typical barrier) in 24, and that much higher in 11. Only 10 of the lower ones were converged saddles that lead to the products, and those were at most 0.5 eV lower.", "As a test of the program alone, VASP made r²SCAN+rVV10 single points on the same structures for 1099 steps of smaller fragments without spin. Its barriers differed from our DFT code's by a mean 0.004 eV (0.6% of their mean size), and by at most 0.03."], "outcome": "On the lowest proposed path DFT couldn't converge this step's saddle, so the barrier is only an estimate, which may be too high or too low. The top is no stationary point: DFT relaxed it with its reacting coordinates held where PET-MAD's path was highest, and with springs on any other bond within the adsorbate that was about to part. ", "reaction_energy_eV": {"rev-vdW-DF2": -0.1, "r²SCAN+rVV10": 0.0, "optB88-vdW": -0.1, "RPBE": -0.06, "range": "0.10 eV, of values near zero (0.10 eV without RPBE)", "signs": "too near zero to tell"}, "in_rev-vdW-DF2": {"apart": {"Ti(N(CH3)2)2Cl*": "Ti to 4 Al and 1 Ti; N to 1 Al (×2)", "AlH(CH3)2Cl*": "Al to 2 Al and 1 Ti; C to 1 Al; Cl to 1 Al; H to 1 Al and 1 Ti", "Al(CH3)2Cl*": "Al to 4 Al and 1 Ti; Cl to 2 Al", "TiH(N(CH3)2)2Cl*": "Ti to 4 Al and 1 Ti; N to 1 Al (×2); Cl to 1 Al; H to 1 Al"}, "at_the_top": {"bonds_to_the_slab_Å": {"Ti1–Al(s)": [2.77, 2.77, 3.11, 3.12], "Ti1–Ti(s)": [2.81], "N6–Al(s)": [2.01], "N15–Al(s)": [2.05], "Cl20–Al(s)": [2.45], "Al21–Al(s)": [2.72, 2.88, 2.98, 3.06], "Al21–Ti(s)": [2.76], "C26–Al(s)": [2.11], "Cl30–Al(s)": [2.36], "H31–Al(s)": [1.65]}, "own_bonds_Å": {"Ti1–N6": 2.13, "C2–N6": 1.48, "N6–C7": 1.48, "Ti1–N15": 2.08, "C11–N15": 1.48, "Ti1–C16": 2.67, "N15–C16": 1.47, "Ti1–Cl20": 2.42, "Al21–C22": 1.98, "Al21–C26": 2.41, "Al21–Cl30": 2.48}, "bader_charge_e": -2.78, "bader_charges_e": {"Ti1": 1.25, "C2": 0.3, "N6": -1.34, "C7": 0.29, "C11": 0.31, "N15": -1.34, "C16": 0.24, "Cl20": -0.76, "Al21": 1.26, "C22": -0.69, "C26": -0.82, "Cl30": -0.87}, "work_function_eV": {"clean": 4.31, "with_it": 3.97}, "d_band_centre_of_the_bonded_atoms_when_clean_eV": 1.23, "largest_move_of_a_slab_atom_Å": 0.22, "wavenumbers_cm-1": "218i 65 70 73 84 89 91 98 108 113 125 134 153 161 166 174 178 181 189 202 217 223 227 233 234 250 257 278 288 305 330 340 371 380 386 399 490 529 532 598 619 650 670 687 883 890 1011 1033 1061 1064 1084 1089 1109 1114 1177 1186 1193 1203 1379 1382 1388 1390 1394 1399 1407 1408 1413 1414 1427 1430 1440 1453 1458 1467 1616 2822 2864 2867 2897 2902 2903 2922 2935 2946 2949 2952 2958 2985 3009 3010 3014 3030 3069", "structure_Å": "Ti1 0.00 0.00 1.55; C2 -2.66 -1.10 2.91; H3 -3.75 -0.94 3.00; H4 -2.51 -2.10 2.49; H5 -2.23 -1.06 3.93; N6 -2.08 -0.06 2.04; C7 -2.68 1.22 2.47; H8 -2.37 2.06 1.83; H9 -2.39 1.46 3.51; H10 -3.79 1.15 2.44; C11 -0.32 -3.14 2.79; H12 -1.23 -3.49 2.28; H13 0.39 -3.98 2.80; H14 -0.57 -2.87 3.84; N15 0.29 -2.00 2.08; C16 1.63 -1.80 2.65; H17 1.59 -1.79 3.75; H18 2.09 -0.84 2.31; H19 2.33 -2.60 2.32; Cl20 0.25 2.22 2.49; Al21 4.87 1.78 1.47; C22 4.02 2.82 2.93; H23 4.63 3.72 3.13; H24 3.01 3.15 2.67; H25 3.96 2.25 3.87; C26 5.00 -0.48 2.29; H27 4.60 0.22 3.05; H28 4.43 -1.41 2.49; H29 6.05 -0.68 2.55; Cl30 7.16 2.10 2.37; H31 2.47 0.77 1.62; Ti(s) 0.13 0.18 -1.25; Al(s) 2.51 1.02 -0.01; Al(s) -2.30 -0.57 0.11; Al(s) 0.01 -2.35 0.08; Al(s) 0.37 2.73 0.09; Ti(s) 4.94 1.89 -1.29; Al(s) 7.34 2.71 0.09; Al(s) 5.19 4.41 -0.07; Al(s) 4.79 -0.62 0.20"}}, "notes": ["Whatever has over nine atoms other than H is in a wider cell than the rest. Each energy is taken against its own cell's clean slab."], "run_times": ["a search for a fragment's poses with the learned potential PET-MAD (132 atoms): 888 s on 16 vCPUs (Intel Xeon).", "a search for a step's saddles with the learned potential PET-MAD (143 atoms): 3,754 s on 16 vCPUs (Intel Xeon).", "rev-vdW-DF2 search for a saddle and its ends in our DFT code, with the learned potential PET-MAD choosing the steps (143 atoms): 744 s on 16 vCPUs (AMD EPYC).", "rev-vdW-DF2 relaxation of a slab in our DFT code (112 atoms): 39 s on 16 vCPUs (AMD EPYC).", "rev-vdW-DF2 single point on a slab in our DFT code, with a search for lower electronic states, 3 runs (112 to 143 atoms): 31 to 275 s each on 16 vCPUs (AMD EPYC, Intel Xeon).", "r²SCAN+rVV10 single point on a slab in our DFT code, with a search for lower electronic states, 2 runs (112 to 143 atoms): 120 to 267 s each on 16 vCPUs (AMD EPYC, Intel Xeon).", "optB88-vdW single point on a slab in our DFT code, with a search for lower electronic states, 2 runs (112 to 143 atoms): 34 to 51 s each on 16 vCPUs (AMD EPYC).", "RPBE single point on a slab in our DFT code, with a search for lower electronic states, 2 runs (112 to 143 atoms): 22 to 27 s each on 16 vCPUs (AMD EPYC).", "searches for saddles and their ends with a learned potential, and not DFT (143 atoms): 35 s on one shared H100.", "rev-vdW-DF2 force constants of an adsorbate by finite differences in our DFT code, 6 runs (143 atoms): 652 to 1,565 s each on 16 vCPUs (AMD EPYC, Intel Xeon)."]}